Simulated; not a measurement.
{"formula": "CdZnTe2", "space_group": "Cm", "property": "point defect", "of": {"defect": "Zn on Cd's site", "site": ["Cd", "2a", 0, 0, 0]}, "method": {"name": "r²SCAN+rVV10 supercell at one k-point, searched from several starting structures in PBEsol, corrected for its size, and set against HSE06's band edges", "program": "VASP 6.6.1, with our DFT code for the band edges and the permittivity, and pydefect 0.10.1 for the correction", "known_error": "This sort of defect wasn't checked systematically, but donors' levels deeper than 0.1 eV were 0.4 eV from measured ones on average, and anion vacancies' 0.6 eV; formation energies were 0.5 eV off for Schottky and Frenkel pairs, nearly all in halides, and a like calculation of neutral oxygen vacancies was 0.8 eV off."}, "notes": ["Charges from +2 to −2 were calculated, in a supercell of 48 atoms whose images lie 11.8 Å apart. There, at one mean-value k-point, away from Γ, VASP relaxed 13 defect structures with PBEsol, and then, with r²SCAN+rVV10, the best at each charge that the defect held. A relaxation stops, often at its first step in the second functional, once it is predicted to gain under 4 meV more in the first or 8 meV in the second, and that gain is counted. One that runs out of steps may have up to 50 meV left. The size correction (after Kumagai and Oba) uses a static permittivity of 10.5 to 10.6 by axis. Of two sites it is on the one that is lowest at a charge of 0, by 0.00 eV in PBEsol. Its other charges were started only there, and on another site its levels may differ.", "An electron that might trap itself beside it wasn't sought. Only the nearest neighbours are listed, so longer bonds may be left out.", "The remaining notes are on the crystal's structure and ground state.", "The gap in r²SCAN+rVV10 is typically 20 to 30% too narrow, by our tests.", "With spin–orbit coupling a gap in r²SCAN+rVV10 is usually too narrow, so it needn't be nearer the real one than the gap without."], "caution": "Some of these results are doubtful; see the notes after them.", "values": {"host_band_gap_eV": 1.83, "stable_charges": [0], "transition_levels": [], "formation_energy_with_fermi_level_at_valence_band_top_eV": {"0": 0.03}, "formation_energy_with_fermi_level_in_mid_gap_eV": 0.03, "growth_for_these_energies": {"favours_the_defect": "most", "chemical_potentials_from_elements_at_0_K_eV": {"Zn": -0.04, "Cd": 0.0}, "in_equilibrium_with": ["the phases into which the crystal would decompose, in its place", "solid ZnTe from the Materials Project"]}}, "structure": {"cell": {"a": 14.74, "b": 4.433, "c": 7.747, "beta": 99.74}, "sites": [["Cd", "2a", 0, 0, 0], ["Cd", "2a", 0.2449, 0, 0.7371], ["Zn", "2a", 0.4938, 0, 0.4858], ["Zn", "2a", 0.7488, 0, 0.2468], ["Te", "2a", 0.1938, 0, 0.0712], ["Te", "2a", 0.4383, 0, 0.7911], ["Te", "2a", 0.6753, 0, 0.5347], ["Te", "2a", 0.9306, 0, 0.3174]], "relaxed_in": "r²SCAN+rVV10", "starting_structure": "a calculated one from the Alexandria database"}, "ground_state": {"method": "r²SCAN+rVV10", "program": "our DFT code", "energy_above_hull_meV_per_atom": 8, "magnetic_order": "none"}, "notes_on_the_results": {"notes": ["Aligned by the mean electrostatic potential, HSE06's valence-band top lies 0.24 eV below r²SCAN+rVV10's, and its conduction-band bottom 0.20 eV above r²SCAN+rVV10's, whose gap is 1.39 eV with the supercell's settings. These values leave out spin–orbit coupling, which narrows the ground state's gap by 0.25 eV. Unless it is said below, a deep level stays put while those edges move, so its depth changes by that edge's shift.", "The defect is neutral at every Fermi level, with no level in the gap.", "At a charge of 0, it has 4 Te at 2.67 Å, where Cd had 4 Te at 2.81 Å.", "These energies put the crystal 8 meV per atom above its competing phases of other formulas, which is within the functional's error, so it is taken as level with them, which narrows the chemical potentials' range or fixes them.", "Another form of this crystal is 4 meV per atom lower, so this one may be unstable to a distortion that this supercell can't hold."]}, "run_times": {"this_property": ["Our DFT code, r²SCAN single point, 2 runs (8 atoms): 8 s (36 k-points) and 20 s (160 k-points) on 4 vCPUs (AMD EPYC).", "Our DFT code, r²SCAN single point with band energies, 3 runs (8 atoms): from 9 s (36 k-points, bands at 11 k-points) to 29 s (36 k-points, bands at 100 k-points) on 4 vCPUs (AMD EPYC), summing to 56 s.", "Our DFT code, HSE06 single point (8 atoms, 72 k-points): 2.2 min on 16 vCPUs (AMD EPYC).", "Our DFT code, r²SCAN DFPT Γ-point phonons, permittivity and Born charges with their ground state (8 atoms, 96 k-points, 432-point k-mesh for the density and further k-points of its own for the field's response): 3.7 min on 16 vCPUs (AMD EPYC).", "pydefect, finite-size charge corrections, 11 runs: 2 to 3 s each on 4 vCPUs, summing to 27 s.", "Its runs, timed or not, include those on the perfect crystal, and any on an element, but not those behind its hull of competing phases."]}}